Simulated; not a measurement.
{"formula": "YScO2(O2)", "space_group": "Cm", "property": "phonon spectrum", "method": {"name": "harmonic phonons by finite displacements in r²SCAN", "program": "The DFT code for the forces and phonopy 4.13 for the interpolation, with our own scripts for the force constants and sums", "known_error": "In our tests of r²SCAN on insulators without moments, the highest optical frequency at Γ, without any longitudinal shift, was typically 1.3% from the measured one (91 crystals) and the entropy at 298 K 1.2% (62), with nine in ten within about 6 and 4%, but one soft polar mode was 30% too low."}, "notes": ["The force constants are from frozen waves at 14 distinct wavevectors, on a superlattice that is at least 13 Å across.", "The LO–TO splitting is from Born charges and ε∞ found by perturbation theory with r²SCAN.", "The optical frequencies at Γ are without the shift of the longitudinal modes.", "The sums over the modes are given whether or not the crystal survives to each temperature, and leave out anharmonicity and thermal expansion.", "An instability between the calculated wavevectors could be missed, as could a weak one to a uniform strain.", "The Debye temperature is that of a Debye spectrum with the same mean frequency, and can lie far from the usual one, which rests on the sound waves.", "The dispersion's lines are in the reciprocal axes of the conventional cell, and run from Γ up to the wave that doubles the primitive cell. A point with * is interpolated, which is least sure for the lowest branches, and can make a real mode imaginary. At ζ = 0 the longitudinal modes have their shift for that direction.", "Wavevectors q are in the reciprocal axes of the conventional cell.", "The remaining notes are on the crystal's structure and ground state.", "The gap in r²SCAN is typically 20 to 30% too narrow, by our tests."], "structure": {"cell": {"a": 6.687, "b": 3.558, "c": 5.945, "beta": 96.06}, "sites": [["Y", "2a", 0, 0, 0], ["Sc", "2a", 0.3608, 0, 0.4551], ["O", "2a", 0.038, 0, 0.3874], ["O", "2a", 0.3278, 0, 0.0969], ["O", "2a", 0.5855, 0, 0.7637], ["O", "2a", 0.7762, 0, 0.6639]], "relaxed_in": "r²SCAN", "starting_structure": "a calculated one from the Alexandria database"}, "values": {"has_imaginary_modes": false, "highest_frequency_cm-1": 923, "optical_frequencies_at_gamma_cm-1": [166, 174, 268, 293, 302, 356, 361, 375, 398, 421, 456, 481, 494, 503, 921], "highest_longitudinal_frequency_at_gamma_cm-1": 923, "frequencies_at_zone_boundary_cm-1": {"q = (0, 0, 1/2)": [101, 104, 136, 148, 174, 231, 267, 290, 356, 361, 398, 425, 456, 472, 499, 505, 611, 922], "q = (1/2, 1/2, 0)": [123, 167, 206, 229, 263, 268, 291, 318, 334, 340, 387, 411, 417, 445, 489, 521, 567, 908], "q = (1, 0, 0)": [127, 165, 189, 234, 265, 290, 305, 326, 339, 342, 381, 402, 412, 445, 451, 538, 597, 898], "q = (1/2, 1/2, 1/2)": [139, 142, 199, 210, 240, 255, 317, 327, 339, 368, 381, 404, 415, 441, 486, 523, 568, 909], "q = (1, 0, 1/2)": [143, 159, 185, 197, 256, 286, 317, 321, 350, 352, 381, 406, 420, 443, 450, 541, 593, 897]}, "dispersion_cm-1": {"(ζ, 0, 0)": {"ζ = 0": [0, 0, 0, 166, 174, 293, 301, 309, 360, 361, 398, 406, 456, 471, 481, 495, 628, 922], "ζ = 1/4*": [49, 59, 94, 169, 198, 297, 298, 311, 353, 356, 398, 407, 431, 455, 478, 523, 624, 918], "ζ = 1/2": [90, 112, 176, 177, 248, 286, 308, 312, 335, 345, 392, 400, 420, 454, 458, 542, 614, 910], "ζ = 3/4*": [117, 150, 185, 225, 272, 281, 308, 317, 332, 341, 383, 402, 416, 446, 451, 542, 602, 902], "ζ = 1": [127, 165, 189, 234, 265, 290, 305, 326, 339, 342, 381, 402, 412, 445, 451, 538, 597, 898]}, "(0, ζ, 0)": {"ζ = 0": [0, 0, 0, 167, 174, 268, 302, 338, 356, 375, 395, 421, 424, 481, 494, 503, 607, 921], "ζ = 1/4*": [85, 102, 159, 181, 225, 267, 285, 320, 327, 374, 390, 403, 428, 470, 498, 519, 587, 917], "ζ = 1/2": [155, 166, 201, 245, 257, 273, 281, 294, 318, 369, 378, 413, 422, 445, 503, 518, 559, 909], "ζ = 3/4*": [166, 184, 225, 229, 264, 275, 288, 309, 322, 362, 379, 392, 415, 446, 476, 534, 577, 901], "ζ = 1": [127, 165, 189, 234, 265, 290, 305, 326, 339, 342, 381, 402, 412, 445, 451, 538, 597, 898]}, "(0, 0, ζ)": {"ζ = 0": [0, 0, 0, 166, 174, 269, 293, 328, 361, 368, 398, 419, 456, 456, 485, 503, 615, 922], "ζ = 1/8*": [32, 33, 51, 164, 172, 268, 292, 317, 361, 366, 398, 420, 456, 460, 487, 504, 614, 922], "ζ = 1/4*": [62, 65, 101, 156, 166, 267, 290, 291, 361, 362, 398, 423, 456, 466, 492, 504, 613, 922], "ζ = 3/8*": [88, 91, 144, 145, 157, 254, 268, 290, 358, 361, 398, 425, 456, 470, 497, 505, 611, 922], "ζ = 1/2": [101, 104, 136, 148, 174, 231, 267, 290, 356, 361, 398, 425, 456, 472, 499, 505, 611, 922]}}, "density_of_states": {"bin_width_cm-1": 50, "percent_of_modes": [0, 2, 7, 9, 8, 13, 13, 11, 13, 7, 6, 5, 1, 0, 0, 0, 0, 0, 5]}, "mean_frequency_cm-1": 368, "mean_frequency_by_element_cm-1": {"Y": 210, "Sc": 269, "O": 433}, "debye_temperature_of_the_mean_frequency_K": 707, "widest_gap_cm-1": 266, "branch_groups": [{"branches": 17, "range_cm-1": [0, 631], "kinetic_energy_percent": {"O": 65, "Sc": 18, "Y": 18}}, {"branches": 1, "range_cm-1": [897, 923], "kinetic_energy_percent": {"O": 100}}], "zero_point_energy_meV_per_atom": 68.5, "vibrational_free_energy_meV_per_atom": {"50 K": 68, "100 K": 68, "200 K": 61, "298 K": 47, "600 K": -32, "1000 K": -192}, "vibrational_entropy_J_per_K_mol_atoms": {"50 K": 0.5, "100 K": 3.0, "200 K": 10.3, "298 K": 17.1, "600 K": 32.1, "1000 K": 44.2}, "isochoric_heat_capacity_J_per_K_mol_atoms": {"50 K": 1.5, "100 K": 6.4, "200 K": 14.9, "298 K": 19.0, "600 K": 23.1, "1000 K": 24.2}, "isochoric_specific_heat_at_298_K_J_per_g_K": 0.577, "mean_on_site_force_constant_N_per_m": {"Y": 284, "Sc": 219, "O": 207}, "rms_displacement_along_one_axis_at_298_K_Å": {"Y": 0.061, "Sc": 0.065, "O": 0.074}, "rms_displacement_along_one_axis_at_0_K_Å": {"Y": 0.033, "Sc": 0.041, "O": 0.054}, "rms_displacement_by_axis_at_298_K_Å": {"Y": {"a": 0.061, "b": 0.058, "c": 0.062}, "Sc": {"a": 0.067, "b": 0.068, "c": 0.06}, "O": {"a": 0.07, "b": 0.077, "c": 0.074}}}, "ground_state": {"method": "r²SCAN", "program": "dft", "energy_above_hull_meV_per_atom": 76, "magnetic_order": "none"}, "notes_on_the_results": {"notes": ["The zone's boundary is listed only where a wave doubles the cell. The softest mode there has 70% of its kinetic energy on Y, 17% on O and 13% on Sc, and moves the atoms mostly along b. Y moves furthest."]}, "run_times": {"this_property": ["r²SCAN single point, 211 runs: from 5 s (6 atoms, 128 k-points) to 34 s (24 atoms, 32 k-points) on 4 vCPUs (AMD EPYC), summing to 65 min.", "r²SCAN DFPT permittivity and Born charges with their ground state (6 atoms, 128 k-points, further k-points of its own for the field's response): 7 s on 4 vCPUs (AMD EPYC).", "phonopy, phonon spectrum and thermal properties from given force constants (6 atoms): 3 s on 4 vCPUs (Intel Xeon).", "phonopy, phonon density of states from given force constants (6 atoms): 2 s on 4 vCPUs (Intel Xeon).", "phonopy, phonon dispersion from given force constants (6 atoms): 1 s on 4 vCPUs (Intel Xeon).", "Together these used 4.3 vCPU-hours."]}}